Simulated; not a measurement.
{"formula": "TlBa2PrCu2O7", "space_group": "P4/mmm", "property": "electric field gradients and quadrupole couplings", "method": {"name": "r²SCAN+U (U = 3 eV on Cu)", "program": "our DFT code", "known_error": "In our tests on 74 crystals, none a known magnet or with a U, 83 quadrupole couplings lay typically 10% from the measured ones, but small ones can be far off, and in four salts with nearly degenerate d orbitals Fe's Mössbauer splittings were mostly 1.6 to 3 times too large."}, "notes": ["The gradients are for atoms at rest. Vzz is the tensor's principal value of largest size. A coupling is the size of eQVzz/h, for the isotope's tabulated quadrupole moment Q (Stone, IAEA, INDC(NDS)-0833, 2021). A site's number counts its element's sites in the structure's order.", "Spin–orbit coupling is left out, which can move the gradients at and beside Tl. In our tests it moved some heavy elements' by next to nothing, and Bi's in Bi₂Se₃ by over half.", "We haven't compared a gradient at Tl with measurement, so the known error doesn't cover it.", "The gradients are those of the magnetic state, whose order, uneven filling of the orbitals or slight distortion can give a site a gradient or an asymmetry that the structure's symmetry forbids. Where it makes a site's atoms differ, the largest is given. An NQR line leaves out the hyperfine field of that order, which would split it.", "Any hyperfine field from the 4f moments of Pr is left out.", "The remaining notes are on the crystal's structure and ground state.", "Pr is calculated as trivalent, with its 4f electrons held in the core, so their moment and levels are left out. Its PAW file is pslibrary's, regenerated with an added f projector that was set by agreement with VASP.", "Pr's filled 4f level can really lie above the anions' bands, and narrow the gap greatly.", "VASP's runs for spin–orbit coupling didn't start from the ground state's filling of the orbitals, and with a U they may have ended in others.", "In our tests on ten oxides and oxychlorides of divalent Cu, the gap in r²SCAN with a U missed measured ones by 0.4 eV on average, and was from 1.0 too narrow to 0.4 too wide.", "The ground state's values with spin–orbit coupling are our DFT code's without it, plus the changes that VASP finds in r²SCAN+U, since our DFT code can't add it with our PAW files that hold 4f electrons in the core.", "r²SCAN+U can choose the wrong magnetic order, or give one to a crystal that really has none.", "Where Cu is beyond divalent, the gap and the moments can be false: r²SCAN with a U gave both to LaCuO₃, whose films are paramagnetic metals (Wang et al., arXiv:2504.07369, 2025)."], "caution": "The crystal's structure or ground state is in some doubt; see the notes after the results.", "structure": {"cell": {"a": 3.902, "c": 12.647}, "sites": [["Tl", "1a", 0, 0, 0], ["Ba", "2h", 0.5, 0.5, 0.2037], ["Pr", "1d", 0.5, 0.5, 0.5], ["Cu", "2g", 0, 0, 0.3621], ["O", "1c", 0.5, 0.5, 0], ["O", "2g", 0, 0, 0.1636], ["O", "4i", 0, 0.5, 0.3773]], "relaxed_in": "r²SCAN+U (U = 3 eV on Cu)", "starting_structure": "a calculated one from the Open Quantum Materials Database"}, "values": {"sites": {"Tl": {"Vzz_1e21_V_per_m2": -57.2, "asymmetry": 0.0}, "Ba": {"Vzz_1e21_V_per_m2": -8.49, "asymmetry": 0.0, "isotope": "137Ba", "quadrupole_coupling_size_MHz": 48.4, "highest_NQR_line_MHz": 24.2}, "Pr": {"Vzz_1e21_V_per_m2": null}, "Cu": {"Vzz_1e21_V_per_m2": -7.53, "asymmetry": 0.0, "Vzz_axis": "along c", "isotope": "63Cu", "quadrupole_coupling_size_MHz": 40.0, "highest_NQR_line_MHz": 20.0}, "O1": {"Vzz_1e21_V_per_m2": -8.86, "asymmetry": 0.0, "isotope": "17O", "quadrupole_coupling_size_MHz": 5.49, "highest_NQR_line_MHz": 1.65}, "O2": {"Vzz_1e21_V_per_m2": 14.8, "asymmetry": 0.0, "isotope": "17O", "quadrupole_coupling_size_MHz": 9.13, "highest_NQR_line_MHz": 2.74}, "O3": {"Vzz_1e21_V_per_m2": 11.0, "asymmetry": 0.43, "isotope": "17O", "quadrupole_coupling_size_MHz": 6.78, "highest_NQR_line_MHz": 1.97}}}, "ground_state": {"method": "r²SCAN+U", "program": "our DFT code", "energy_above_hull_meV_per_atom": 0, "magnetic_order_without_4f_moments": "antiferromagnetic"}, "notes_on_the_results": {"notes": ["In 10²¹ V/m², Vzz comes out as −10.1 (asymmetry 0.00) at Pr. That isn't given as a value, since the 4f electrons are frozen as a round shell, which leaves out their own gradient.", "By Löwdin's projections, Cu's d orbitals hold 9.33 electrons, and dxy + dx²−y² − (dxz + dyz)/2 − dz² is −0.53, with z along the axis of Vzz. These counts move charge from anions to cations, so they compare only between sites with like neighbours, and to about 0.03 electron. A positive imbalance makes Vzz more positive, but uneven p orbitals, which aren't counted, often outweigh it.", "The remaining notes are on the crystal's structure and ground state.", "The electrons with a U may settle in several states, and this is the lowest that a search found in this cell."]}, "run_times": {"this_property": ["Our DFT code, r²SCAN+U single point with electric field gradients (26 atoms, 100 k-points, spin-polarised): 39 s on 16 vCPUs (AMD EPYC).", "Our DFT code, r²SCAN+U single point (26 atoms, 100 k-points, spin-polarised): 36 s on 16 vCPUs (AMD EPYC).", "Together these used 20 vCPU-minutes."]}}